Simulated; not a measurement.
{"formula": "RuO2", "space_group": "Pa-3", "property": "the elastic constants, and the bulk, shear and Young's moduli, in a hybrid", "method": {"name": "small strains in a hybrid, starting from the crystal as relaxed in r²SCAN0", "program": "dft", "run_in": "r²SCAN0", "as_run": ["The DFT code strained the relaxed crystal in r²SCAN0. Its stresses aren't corrected for its coarse k-mesh, since r²SCAN may not hold this insulator's state."], "in_general": "The crystal is strained slightly along each independent direction, in the hybrid that relaxed it and its own magnetic order. Each cell's atoms are relaxed on a coarse k-mesh, and r²SCAN's change of stress on a fine one corrects for that, except in a magnetic or correlated insulator, or where a strain nearly closes r²SCAN's gap. The moduli are Hill's means at 0 K. The DFT code relaxes the crystal and each strained cell's atoms, and gives the stresses. Our own scripts combine them and fit the constants."}, "caution": "Some of these results are doubtful; see the notes after them.", "structure": {"cell": {"a": 4.84}, "sites": [["Ru", "4a", 0, 0, 0], ["O", "8c", 0.348, 0.348, 0.348]], "relaxed_in": "r²SCAN0", "starting_structure": "a calculated one from the Materials Project"}, "values": {"bulk_modulus_in_GPa": 317, "shear_modulus_in_GPa": 167, "Young's_modulus_in_GPa": 427}, "notes_on_the_results": {"notes": ["The DFT code strained the relaxed crystal in r²SCAN0. Its stresses aren't corrected for its coarse k-mesh, since r²SCAN may not hold this insulator's state.", "Elastic constants in GPa (atoms relaxed under strains of about 1%, averaged over magnetic domains): C₁₁ = 488, C₁₂ = 231, C₄₄ = 199.", "A polycrystal, by Hill's mean: bulk modulus 317 GPa, shear modulus 167 GPa, Young's modulus 427 GPa, Poisson's ratio 0.28."]}, "run_times": {"this_calculation": ["r²SCAN0 relaxation in a fixed cell for the elastic constants, 7 runs (12 atoms, 5×5×5 k-mesh, spin-polarised): from 3.4 min (1 step) to 31 min (6 steps) on 16 vCPUs, summing to 2.2 h."]}}